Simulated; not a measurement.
{"formula": "Y2RhSb", "space_group": "Amm2", "property": "relaxed structure and formation energy", "method": {"name": "r²SCAN", "program": "dft", "known_error": "On compounds other than oxides and halides in our tests, it missed measured formation enthalpies by 0.06 eV per atom and volumes by 1.6% on average. Its competing phases and elements may have used any of our builds. Put on one zero, their energies agreed within 0.13 meV per atom in nine of ten, but about one magnetic run in fifty ended in another state."}, "notes": ["A learned potential took the relaxation's first steps, and DFT finished it. No distortion of lower symmetry was looked for, except any that an order of spins or orbitals brings, so the crystal may be unstable against one.", "The values with spin–orbit coupling rest on a further run, with no atom moved. All the others leave it out.", "The hull is built from a list of measured and predicted phases of these elements, in the same method. Most of those were relaxed by a learned potential and then loosely by DFT, which in a few left the potential's cell as it was.", "In our tests the cohesive energies of 22 transition metals missed by 0.4 eV per atom on average, and a compound carries its elements' errors in proportion.", "The states at the Fermi level are averaged over about 0.1 eV.", "A label such as Y1 counts that element's sites, in the structure's order.", "The formation energy is relative to hcp Y (ferromagnetic in r²SCAN, unlike the real metal; the moments lower that metal by about 40 meV per Y atom), fcc Rh and rhombohedral Sb.", "Our list of phases has no other structure of this formula, so none was compared."], "structure": {"cell": {"a": 4.328, "b": 4.045, "c": 11.11}, "sites": [["Y", "2a", 0, 0, 0], ["Y", "2b", 0.5, 0, 0.2903], ["Rh", "2a", 0, 0, 0.7438], ["Sb", "2b", 0.5, 0, 0.575]], "relaxed_in": "r²SCAN", "before_relaxation": {"source": "a calculated one from the Alexandria database", "space_group": "Amm2", "cell": {"a": 4.349, "b": 4.046, "c": 11.138}, "sites": [["Y", "2a", 0, 0, 0], ["Y", "2b", 0.5, 0, 0.291], ["Rh", "2a", 0, 0, 0.7416], ["Sb", "2b", 0.5, 0, 0.5747]]}}, "values": {"formation_energy_eV_per_atom": -1.029, "energy_above_hull_meV_per_atom": 108, "cohesive_energy_eV_per_atom": 5.09, "band_gap_eV": 0.0, "states_at_fermi_level_per_eV_per_atom": 0.3, "unenhanced_sommerfeld_coefficient_mJ_per_K2_per_mol_of_atoms": 0.71, "density_g_per_cm3": 6.87, "volume_Å3_per_atom": 24.31, "magnetic_order": "none", "formation_energy_with_spin_orbit_eV_per_atom": -1.028, "band_gap_with_spin_orbit_eV": 0.0, "states_at_fermi_level_with_spin_orbit_per_eV_per_atom": 0.31, "dimensions_of_bonding": 3, "is_polar": true, "nearest_neighbours_Å": {"Y–Rh": 2.85, "Rh–Sb": 2.86}, "neighbours": {"Y1": "3 Rh (1 at 2.85 and 2 at 3.38 Å), 4 Sb at 3.08 Å and 4 Y at 3.77 Å", "Y2": "4 Rh at 3.01 Å, 3 Sb (2 at 3.13 and 1 at 3.16 Å) and 4 Y at 3.77 Å", "Rh": "7 Y (1 at 2.85, 4 at 3.01 and 2 at 3.38 Å) and 2 Sb at 2.86 Å", "Sb": "2 Rh at 2.86 Å and 7 Y (4 at 3.08, 2 at 3.13 and 1 at 3.16 Å)"}, "lowest_mixture_of_other_formulas": [{"formula": "YRh", "space_group": "Pm-3m", "share_of_atoms": 0.5, "formation_energy_eV_per_atom": -0.874, "structure_is_from": "the Materials Project"}, {"formula": "YSb", "space_group": "Fm-3m", "share_of_atoms": 0.5, "formation_energy_eV_per_atom": -1.399, "structure_is_from": "the Materials Project"}], "energy_above_that_mixture_meV_per_atom": 108}, "notes_on_the_results": {"notes": ["No lower state came from starting with parallel or opposed spins."]}, "run_times": {"relaxation_and_ground_state": ["The learned potential PET-MAD, first guess at the structure, which DFT may not use (4 atoms): 12 s on 4 vCPUs (Intel Xeon).", "r²SCAN single point, 8 runs: from 7 s (4 atoms, 320 k-points, light settings) to 27 s (8 atoms, 160 k-points, spin-polarised, light settings) on 4 vCPUs (Intel Xeon), summing to 2.2 min.", "r²SCAN single point, 2 runs (8 atoms, 192 k-points, spin-polarised, light settings): 8 to 12 s each on 16 vCPUs.", "r²SCAN relaxation (4 atoms, 420 k-points, 6 steps): 20 s on 4 vCPUs (Intel Xeon).", "r²SCAN relaxation (4 atoms, 2,112 k-points, 5 steps): 11 s on 16 vCPUs (AMD EPYC).", "r²SCAN single point with band energies (4 atoms, 480 k-points, bands at 358 k-points): 19 s on 4 vCPUs (Intel Xeon).", "r²SCAN single point with density of states (4 atoms, 1,755 k-points): 30 s on 4 vCPUs (Intel Xeon).", "r²SCAN+SOC single point with density of states (4 atoms, 1,755 k-points): 57 s on 16 vCPUs (Intel Xeon).", "Together these used 38 vCPU-minutes."]}}